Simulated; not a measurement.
{"property": "capture of carriers at a defect's level", "host": "orthorhombic Si₂N₂O", "formula": "Si2N2O", "space_group": "Cmc2_1", "defect": "Ni on a site of Si", "symbol": "Ni_Si", "level": "(-1/-2)", "series": ["Capture at the levels of Ni_Si in orthorhombic Si₂N₂O", "Capture at the (-1/-2) level of Ni_Si in orthorhombic Si₂N₂O, alone and with a neighbouring defect", "Capture at the (-1/-2) level of defects on a site of Si in orthorhombic Si₂N₂O", "Capture at the (-1/-2) level of Ni on a cation's site, in several hosts"], "method": "Every value is calculated by DFT, and not measured, in our plane-wave PAW DFT code. Each is under its method's name: the screened hybrid HSE06; DD-r²SCAN, which is r²SCAN with a share of 1/ε∞ = 0.311 of unscreened exact exchange; the middle-range hybrid HISS; or plain r²SCAN, whose gap is too narrow. The cell has 160 sites, on r²SCAN's lattice, with one mean-value k-point and smooth cutoffs centred on 510 eV (HSE06 and HISS) and 540 eV (DD-r²SCAN and r²SCAN). Each charge's start came from a search of many sites, shapes and spins in r²SCAN and HSE06. HSE06 relaxed those starts. To find two states that a downhill path joins, one charge's structure is then given the other charge and relaxed. Each method relaxed both states at those spins, and followed each along the line through the minima, with closed shells kept unpolarised. Lower electronic states were searched for at both minima's structures, and not at the other points. The points take a looser SCF tolerance than the default, which moved a test's energy by under 0.2 meV. Where the carrier leaves its orbital on the defect, the difference of the two curves is extended as a straight line. Levels have Kumagai and Oba's correction (Phys. Rev. B 89, 195205), and count from that method's own band edges. The ions beyond the cell are added, as a second vibration that a point charge displaces, to the relaxation energies, Huang–Rhys factors, light, barriers and cross-sections. Cross-sections follow Alkauskas, Yan and Van de Walle (Phys. Rev. B 90, 075202), on each method's anharmonic curves. All take HSE06's electron–phonon coupling with the bands within 26 meV of the edge, uncorrected for the cell's charge, and a point charge's Sommerfeld factor at HSE06's harmonic mean mass. That analysis is by our own code. There is no spin–orbit coupling, dispersion term, vibrational entropy or narrowing of the gap by vibrations.", "lab_check": {"result": "This kind missed most of the marks that were set before it was compared with measurements. Only its levels passed. The figures are HSE06's, mostly for Si, Ge and GaN, and no gate oxide or silicon nitride was checked.", "levels": "Passed in HSE06 and DD-r²SCAN, and missed in the other two. 55 of 57 were found, and missed by 0.13 eV on average (10% of the gap), and by up to 0.67. DD-r²SCAN's missed by 0.13, HISS's by 0.18 and r²SCAN's by 0.28. Differences within a host missed by 0.14 eV, which is 90% of their mean size, though those over 0.2 eV had the right sign in 93% of pairs. The only three in oxides (Ga₂O₃ and ZnO) were all about 0.4 eV too shallow (34 to 71% of their depth). HSE06's gaps of GaN and AlN are 8% too narrow, and the other hybrids' 5 to 16% too wide. Oxides' gaps may be further off.", "relaxation_energies": "Missed. 20 were too large by 0.17 eV on average (53% of the measured mean), as an offset and not a factor, and the other hybrids' were larger still. In GaN about 0.07 eV of that comes from how the measured ones are defined. Changes within a host were good to 28%, and those over 0.1 eV had the right sign in 96% of pairs. Ten phonon energies were 37% too low, largely as they leave out the ions beyond the cell.", "light": "Missed. All 16 energies were too low, by 0.45 eV on average (17%; DD-r²SCAN's missed by 12% and HISS's by 11%) and by up to 1.3 in ZnO, though changes over 0.2 eV within a host all had the right sign. Ten widths in GaN were within 11% on average, but their order was unreliable.", "cross_sections": "Missed badly. 30 of 44 got a value. The 16 that release under three times their relaxation energy were off by a median factor of 10, and by up to 10⁵. The other 14 were off by a median factor of about 6,000, and by up to 10¹⁰ or more, nearly all too low, as were all 7 at attractive centres.", "barriers": "Missed. The cross-sections' own had a value for only 11, which missed by 0.02 eV on average, or as much as their size. Of the 16 classical barriers on the curves, 8 were under 0.1 eV, and the rest were 0.12 to 2.3 eV. So a high barrier or a small cross-section here doesn't show that the real capture is slow."}, "known_error": "A random sample, of 69 levels of 25 defects, was repeated in HSE06 in a cell about twice as large, at one k-point. In gaps over 2 eV the levels moved by 0.3% of the gap on average, the relaxation energies by 1.5% of their mean and the barriers by 5% of theirs. In narrower gaps those were 1.3%, 7% and 27%, the last mostly in a few cases. Cross-sections typically moved under twofold, but at worst by over 10⁵ (in Ge). By the later, fuller set of those repeats, about one in nine distances between the minima, and one in seven Huang–Rhys factors, moved by 10% or more. Searching 26 crossings in all coordinates changed their barriers by about 20% of their mean, and lowered 5 by over 0.1 eV. In a small cell, VASP's HSE06 repeated 172 sums of the two relaxation energies to 0.3% of their mean in the wider gaps, and to 0.5% in the narrower. In one more it ended in another electronic state, and was 55% higher. A barrier that rests on an extended curve is rough. Searching 47 defects again, with three times the random moves, found a state that was over 0.1 eV lower at 5 of their 154 stable charges (3%), all in oxides.", "definitions": "Q is the mass-weighted distance along the straight line from the higher charge's minimum (x = 0) to the lower's (x = 1). A charge's relaxation energy is its energy at the other's structure above its own minimum. Its phonon energy is from the cell's curvature along Q about that minimum, and its Huang–Rhys factor counts the phonons in its relaxation. A barrier on the curves is the least classical energy at which the two states meet, with the carrier at its band's edge. Tunnelling or a crossing off the line can make a real activation energy far lower, and a repulsive centre's field adds to it. Marcus's is (released − λ)²/4λ, for the mean relaxation energy λ, where the two are within twofold. A capture is inverted if it releases more than the final charge's relaxation energy. Light's energies are vertical ones, between the level and that band's edge. They're given where they lie in the gap and both charges keep the carrier on the defect, and don't show that it glows. A width is at half height, for a Gaussian. It takes one vibration along the line for all those in the cell, and so is narrower than they would give wherever soft and stiff ones both take part. A cross-section is for direct capture by many phonons alone, into one final structure, and is the coefficient over √(3kT/m), with the density-of-states mass. It leaves out capture through excited or hydrogen-like states, other vibrations, Auger capture and light, so a real one can be far larger. The carrier is taken to be in its band, though many oxides trap holes by themselves. A host's atom between the sites, with an empty site beside it, has sometimes just swung aside by about 1 Å, with its bonds whole. A small v is a vacancy.", "band_gap_eV": {"HSE06": 6.6, "DD-r²SCAN": 8.05, "HISS": 7.43, "r²SCAN": 5.63}, "level_above_valence_band_eV": {"HSE06": 3.37, "DD-r²SCAN": 3.96, "HISS": 3.59, "r²SCAN": 3.06}, "distance_between_the_minima_u½Å": {"HSE06": 1.74, "DD-r²SCAN": 1.75, "HISS": 1.72, "r²SCAN": 1.74}, "longest_move_of_an_atom_Å": {"HSE06": 0.27, "DD-r²SCAN": 0.27, "HISS": 0.27, "r²SCAN": 0.26}, "part_of_each_relaxation_energy_from_ions_beyond_the_cell_eV": 0.24, "states": [{"charge": -1, "net_spin_μB": 3, "relaxation_energy_eV": {"HSE06": 0.87, "DD-r²SCAN": 0.97, "HISS": 0.95, "r²SCAN": 0.8}, "phonon_energy_meV": {"HSE06": 42, "DD-r²SCAN": 45, "HISS": 45, "r²SCAN": 39}, "Huang_Rhys_factor": {"HSE06": 17.0, "DD-r²SCAN": 18.0, "HISS": 17.0, "r²SCAN": 16.0}}, {"charge": -2, "net_spin_μB": 2, "structure_in_HSE06": "One Ni lies on a 4-fold site of Si, with 1 O at 1.88 Å and 3 N at 1.93 to 1.96 Å.", "relaxation_energy_eV": {"HSE06": 0.87, "DD-r²SCAN": 0.95, "HISS": 0.94, "r²SCAN": 0.79}, "phonon_energy_meV": {"HSE06": 42, "DD-r²SCAN": 44, "HISS": 44, "r²SCAN": 40}, "Huang_Rhys_factor": {"HSE06": 17.0, "DD-r²SCAN": 18.0, "HISS": 18.0, "r²SCAN": 16.0}}], "electron_capture": {"reaction": "Ni_Si(-1) + e⁻ → Ni_Si(-2)", "centre": "repulsive", "energy_released_eV": {"HSE06": 3.23, "DD-r²SCAN": 4.08, "HISS": 3.84, "r²SCAN": 2.57}, "barrier_rests_on_an_extended_curve_in": "HSE06, DD-r²SCAN, HISS and r²SCAN", "barrier_on_the_curves_eV": {"DD-r²SCAN": "over 2.5"}, "Marcus's_barrier_eV": {"HSE06": 1.59, "DD-r²SCAN": "over 2.5", "HISS": 2.23, "r²SCAN": 1.0}, "emitted_light_eV": {"HSE06": 2.36, "DD-r²SCAN": 3.13, "HISS": 2.9, "r²SCAN": 1.78}, "its_width_at_0_K_eV": {"HSE06": 0.56, "DD-r²SCAN": 0.59, "HISS": 0.58, "r²SCAN": 0.54}, "absorbed_light_that_frees_the_carrier_eV": {"HSE06": 4.1, "DD-r²SCAN": 5.05, "HISS": 4.78, "r²SCAN": 3.37}, "doubts_on_the_cross_section": "In HSE06 the capture releases over three times its relaxation energy, where one vibration gives far too little, and other routes usually take over.", "direct_multiphonon_cross_section_at_300_K_cm²": {"HSE06": "under 1e-24", "DD-r²SCAN": "under 1e-24", "HISS": "under 1e-24", "r²SCAN": "under 1e-24"}, "in_HSE06": {"coupling_eV_per_u½Å": 0.036, "coupling_taken_at": "Ni_Si(-2)", "Sommerfeld_factor_at_300_K": 0.00042}}, "hole_capture": {"reaction": "Ni_Si(-2) + h⁺ → Ni_Si(-1)", "centre": "attractive", "energy_released_eV": {"HSE06": 3.37, "DD-r²SCAN": 3.96, "HISS": 3.59, "r²SCAN": 3.06}, "barrier_rests_on_an_extended_curve_in": "DD-r²SCAN and r²SCAN", "barrier_on_the_curves_eV": {"DD-r²SCAN": "over 2.5"}, "Marcus's_barrier_eV": {"HSE06": 1.78, "DD-r²SCAN": 2.36, "HISS": 1.87, "r²SCAN": 1.61}, "emitted_light_eV": {"HSE06": 2.49, "DD-r²SCAN": 3.0, "HISS": 2.65, "r²SCAN": 2.26}, "its_width_at_0_K_eV": {"HSE06": 0.56, "DD-r²SCAN": 0.59, "HISS": 0.59, "r²SCAN": 0.54}, "absorbed_light_that_frees_the_carrier_eV": {"HSE06": 4.24, "DD-r²SCAN": 4.91, "HISS": 4.53, "r²SCAN": 3.85}, "doubts_on_the_cross_section": "In HSE06 the capture releases over three times its relaxation energy, where one vibration gives far too little, and other routes usually take over. An attractive centre often captures much faster through its hydrogen-like states.", "direct_multiphonon_cross_section_at_300_K_cm²": {"HSE06": 3.6e-24, "DD-r²SCAN": "under 1e-24", "HISS": "under 1e-24", "r²SCAN": 5.2e-23}, "in_HSE06": {"coupling_eV_per_u½Å": 0.015, "coupling_taken_at": "Ni_Si(-1)", "Sommerfeld_factor_at_300_K": 82.0, "coefficient_at_300_K_cm³_per_s": 2.7e-17, "cross_section_cm²": {"150 K": 1.5e-24, "450 K": 1.9e-23}, "its_activation_energy_near_300_K_eV": 0.07}}, "agreement_between_methods": {"the_level_lies": {"in the gap's upper half": "HSE06 and r²SCAN", "in the gap's lower half": "DD-r²SCAN and HISS"}, "the_lower_barrier_on_the_curves_is": {"the electron's": "HSE06 and r²SCAN", "neither, within 0.05 eV or both too high": "DD-r²SCAN", "the hole's": "HISS"}, "the_electron's_capture_is": {"inverted": "HSE06, DD-r²SCAN, HISS and r²SCAN"}, "the_hole's_capture_is": {"inverted": "HSE06, DD-r²SCAN, HISS and r²SCAN"}, "range_of_λ_among_the_hybrids_as_percent_of_its_mean": 9}, "atoms_in_HSE06": {"orbital_that_takes_the_carrier": "By Löwdin's projections at x = 0.5 and one k-point, which can make like atoms differ, it has 67% on Ni1 (mostly d), 11% on O1 (mostly p) and 10% on N2 (mostly p), and 0% on the half of the atoms that is furthest from the defect.", "bonds_and_near_distances_that_change_most_Å_from_-1_to_-2": ["O1–Ni1 1.780 → 1.875", "N1–Ni1 1.867 → 1.961", "N3–Ni1 1.881 → 1.956", "N2–Ni1 1.871 → 1.929", "N2–Si1 1.676 → 1.642", "Si2–N2 1.679 → 1.645"], "columns": "atom | place at x = 0, in Å from the defect's middle | move to x = 1, in Å | moments at x = 0 and 1, in μB | Bader charges likewise", "nearest_atoms": ["O1 | 1.68 0.47 0.36 | 0.10 0.04 0.25 | 0.19 0.05 | -1.46 -1.56", "N1 | -1.15 1.24 0.78 | -0.03 0.01 0.00 | 0.17 0.05 | -2.12 -2.25", "N2 | -0.43 -0.21 -1.81 | -0.02 -0.01 -0.08 | 0.17 0.04 | -2.13 -2.26", "Si1 | -1.36 1.03 -2.45 | -0.01 -0.01 -0.01 | 0.02 0.01 | 3.24 3.24", "Si2 | -0.07 -1.72 -2.45 | -0.02 0.00 -0.02 | 0.02 0.01 | 3.24 3.24", "N4 | 4.17 1.17 0.74 | 0.11 -0.01 -0.01 | 0.01 0.00 | -2.39 -2.39"]}, "curves_in_HSE06": {"columns": "x | Q in u½Å | the cell's energy in eV above its own minimum, of Ni_Si(-1) | of Ni_Si(-2). Brackets mark a point that the curve leaves out, as one charge's electrons are changing their state there or before it, and a dash one that wasn't obtained.", "points": ["-2.01 | -3.50 | 2.606 | –", "-1.48 | -2.57 | 1.401 | –", "-0.97 | -1.69 | 0.600 | –", "-0.47 | -0.82 | 0.141 | (1.296)", "0.00 | 0.00 | 0.000 | 0.627", "0.25 | 0.44 | 0.040 | 0.355", "0.50 | 0.87 | 0.159 | 0.158", "0.75 | 1.31 | 0.357 | 0.040", "1.00 | 1.74 | 0.633 | 0.000", "1.47 | 2.56 | 1.352 | 0.140", "1.97 | 3.43 | 2.397 | 0.598", "2.49 | 4.34 | 3.745 | 1.396", "3.04 | 5.29 | (5.137) | 2.595"]}, "host_crystal": {"primitive_cell_Å": ["0.0000 0.0000 4.8559", "4.4423 2.7505 0.0000", "-4.4423 2.7505 0.0000"], "supercell_matrix": [[-2, 2, 1], [-2, -2, -1], [0, -2, 1]], "nearest_image_Å": 13.5, "means_over_directions_in_r²SCAN": {"optical_permittivity": 3.21, "static_permittivity": 5.98, "mean_longitudinal_optical_phonon_meV": 130}, "masses_of_one_band_and_valley_in_HSE06": {"electron": {"density_of_states": 0.46, "harmonic_mean": 0.46}, "hole": {"density_of_states": 2.3, "harmonic_mean": 2.3}}}, "run_times": ["HSE06 relaxation and search for lower electronic states in our DFT code, 3 runs (160 atoms): 25 to 38 s each on one H100.", "HSE06 in our DFT code: both charges' relaxations, the points of both curves, and the searches for lower electronic states (160 atoms): 232 s on one H100.", "HSE06 relaxation of the perfect supercell, and band edges in the primitive cell, in our DFT code (160 atoms): 15 s on one H200.", "HSE06 electron–phonon couplings with the band edges in our DFT code (160 atoms): 166 s on one H100.", "DD-r²SCAN in our DFT code: both charges' relaxations, the points of both curves, and the searches for lower electronic states (160 atoms): 408 s on one H100.", "DD-r²SCAN relaxation of the perfect supercell, and band edges in the primitive cell, in our DFT code (160 atoms): 26 s on one H200.", "HISS in our DFT code: both charges' relaxations, the points of both curves, and the searches for lower electronic states (160 atoms): 298 s on one H100.", "HISS relaxation of the perfect supercell, and band edges in the primitive cell, in our DFT code (160 atoms): 36 s on one H200.", "r²SCAN in our DFT code: both charges' relaxations, the points of both curves, and the searches for lower electronic states (160 atoms): 828 s on 32 vCPUs (Intel Xeon 6975P-C).", "r²SCAN relaxation of the perfect supercell, and band edges in the primitive cell, in our DFT code (160 atoms): 18 s on 32 vCPUs (AMD EPYC)."]}